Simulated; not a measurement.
{"formula": "La2MgGa3", "space_group": "Fmmm", "property": "electric field gradients and quadrupole couplings", "method": {"name": "r²SCAN", "program": "dft", "known_error": "In our tests on 74 crystals, none a known magnet or with a U, 83 quadrupole couplings lay typically 10% from the measured ones, but small ones can be far off, and in four salts with nearly degenerate d orbitals Fe's Mössbauer splittings were mostly 1.6 to 3 times too large."}, "notes": ["The gradients are for atoms at rest. Vzz is the tensor's principal value of largest size. A coupling is the size of eQVzz/h, for the isotope's tabulated quadrupole moment Q (Stone, IAEA, INDC(NDS)-0833, 2021). A site's number counts its element's sites in the structure's order.", "The gradients are those of the magnetic state, whose order, uneven filling of the orbitals or slight distortion can give a site a gradient or an asymmetry that the structure's symmetry forbids. Where it makes a site's atoms differ, the largest is given. An NQR line leaves out the hyperfine field of that order, which would split it."], "caution": "Some of these results are doubtful; see the notes after them.", "structure": {"cell": {"a": 8.428, "b": 9.07, "c": 15.65}, "sites": [["La", "8f", 0.25, 0.25, 0.25], ["La", "8g", 0.2476, 0, 0], ["Mg", "8i", 0, 0, 0.3329], ["Ga", "8i", 0, 0, 0.1621], ["Ga", "16m", 0, 0.2435, 0.0808]], "relaxed_in": "r²SCAN", "starting_structure": "a calculated one from the Alexandria database"}, "values": {"sites": {"La1": {"Vzz_1e21_V_per_m2": -3.09, "asymmetry": 0.54, "isotope": "139La", "quadrupole_coupling_size_MHz": 15.4, "highest_NQR_line_MHz": 3.2}, "La2": {"Vzz_1e21_V_per_m2": -4.26, "asymmetry": 0.68, "isotope": "139La", "quadrupole_coupling_size_MHz": 21.2, "highest_NQR_line_MHz": 4.33}, "Mg": {"Vzz_1e21_V_per_m2": 2.89, "asymmetry": 0.06, "isotope": "25Mg", "quadrupole_coupling_size_MHz": 13.9, "highest_NQR_line_MHz": 4.17}, "Ga1": {"Vzz_1e21_V_per_m2": -2.37, "asymmetry": 0.08, "Vzz_axis": "along c (towards a neighbouring Mg)", "isotope": "69Ga", "quadrupole_coupling_size_MHz": 9.81, "highest_NQR_line_MHz": 4.91}, "Ga2": {"Vzz_1e21_V_per_m2": -3.29, "asymmetry": 0.77, "Vzz_axis": "towards a neighbouring Mg", "isotope": "69Ga", "quadrupole_coupling_size_MHz": 13.6, "highest_NQR_line_MHz": 7.44}}}, "ground_state": {"method": "r²SCAN", "program": "dft", "energy_above_hull_meV_per_atom": 90, "magnetic_order": "ferromagnetic", "kind_of_order_is_decided_in_this_method": false}, "notes_on_the_results": {"notes": ["By Löwdin's projections, Ga1's p orbital along the axis of Vzz holds 0.92 electrons, and the two across it 0.84 each on average; Ga2's p orbital along the axis of Vzz holds 0.93 electrons, and the two across it 0.79 each on average. These counts move charge from anions to cations, so they compare only between sites with like neighbours, and to about 0.03 electron. In our tests an imbalance of under 0.2 electron followed the gradient poorly.", "At La1, La2 and Mg, a coarser mesh of k-points may change the gradient by up to a quarter, or by 0.04 × 10²¹ V/m² where it is small.", "The remaining notes are on the crystal's structure and ground state.", "The magnetic order is undecided, since the lowest states are too close to rank with confidence. DFT often gives a metal weak moments that the real one lacks, so this one's may not be real."]}, "run_times": {"this_property": ["r²SCAN single point with electric field gradients, 2 runs (12 atoms, spin-polarised): 86 s (288 k-points) and 2.8 min (720 k-points) on 16 vCPUs (AMD EPYC).", "r²SCAN single point (12 atoms, 288 k-points, spin-polarised): 1.7 min on 16 vCPUs (AMD EPYC).", "Together these used 94 vCPU-minutes."]}}